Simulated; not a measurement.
{"formula": "Sc2MoRu5B2", "space_group": "P4/mbm", "property": "Bader charges", "method": {"name": "r²SCAN, with Bader's analysis of the density", "program": "our DFT code", "known_error": "In our tests on over 100 crystals, our DFT code's and VASP's mean charges of an element differed by 0.01 e in the median, and by about 0.3 e at most, in perchlorates, where our DFT code's match a calculation with all the electrons."}, "notes": ["Sites are numbered by element in the order of the structure's list, and are given only where an element's atoms differ by 0.05 e or more.", "A Bader charge is not an oxidation state: in a salt it's usually smaller, and in an alloy it also counts how the atoms share the space.", "Our own script averages the atoms' charges, and gives any maximum of the density on a bond between two like atoms of a non-metal or metalloid to those atoms.", "Electrons between the atoms, as in an electride, count as an atom's unless the density has a maximum there."], "structure": {"cell": {"a": 9.384, "c": 3.028}, "sites": [["Sc", "4g", 0.1743, 0.6743, 0], ["Mo", "2a", 0, 0, 0], ["Ru", "2c", 0, 0.5, 0.5], ["Ru", "8j", 0.0713, 0.2147, 0.5], ["B", "4g", 0.3791, 0.8791, 0]], "relaxed_in": "r²SCAN", "starting_structure": "a calculated one from the Alexandria database"}, "values": {"mean_charges_e": {"Sc": 1.6, "Mo": 0.64, "Ru": -0.63, "B": -0.34}, "charges_of_unlike_sites_e": {"Ru1": -0.5, "Ru2": -0.67}, "mean_basin_volumes_Å3": {"Sc": 9.7, "Mo": 13.7, "Ru": 16.9, "B": 7.9}}, "ground_state": {"method": "r²SCAN", "program": "our DFT code", "energy_above_hull_meV_per_atom": 0, "magnetic_order": "none"}, "run_times": {"this_property": ["Our DFT code, r²SCAN single point with Bader charges (20 atoms, 324 k-points): 25 s on 16 vCPUs (AMD EPYC)."]}}